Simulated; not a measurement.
{"formula": "C9H15NO8", "space_group": "P2_1", "property": "Bader charges", "method": {"name": "r²SCAN+rVV10, with Bader's analysis of the density", "program": "our DFT code", "known_error": "In our tests on over 100 crystals, our DFT code's and VASP's mean charges of an element differed by 0.01 e in the median, and by about 0.3 e at most, in perchlorates, where our DFT code's match a calculation with all the electrons."}, "notes": ["Sites are numbered by element in the order of the structure's list, and are given only where an element's atoms differ by 0.05 e or more.", "A Bader charge is not an oxidation state: in a salt it's usually smaller, and in an alloy it also counts how the atoms share the space.", "Our own script averages the atoms' charges, and gives any maximum of the density on a bond between two like atoms of a non-metal or metalloid to those atoms.", "The remaining notes are on the crystal's structure and ground state.", "In a crystal of molecules, the gap in r²SCAN+rVV10 was typically 35 to 45% narrower than by G₀W₀ in our tests."], "structure": {"cell": {"a": 5.061, "b": 8.362, "c": 12.889, "beta": 95.35}, "sites": [["C", "2a", 0.0322, 0, 0.4061], ["C", "2a", 0.0645, 0.419, 0.7657], ["C", "2a", 0.1051, 0.0116, 0.2969], ["C", "2a", 0.1433, 0.9322, 0.5917], ["C", "2a", 0.1603, 0.4875, 0.1912], ["C", "2a", 0.2485, 0.3485, 0.7], ["C", "2a", 0.2434, 0.926, 0.4846], ["C", "2a", 0.3812, 0.6233, 0.0521], ["C", "2a", 0.4246, 0.0903, 0.0276], ["H", "2a", -0.0446, 0.8658, 0.5898], ["H", "2a", 0.0238, 0.6164, 0.564], ["H", "2a", 0.009, 0.4368, 0.1353], ["H", "2a", 0.0614, 0.9285, 0.0948], ["H", "2a", 0.1029, 0.0564, 0.6109], ["H", "2a", 0.099, 0.6046, 0.2171], ["H", "2a", 0.2032, 0.4084, 0.2572], ["H", "2a", 0.1799, 0.6168, 0.014], ["H", "2a", 0.3408, 0.1224, 0.2034], ["H", "2a", 0.393, 0.7568, 0.4009], ["H", "2a", 0.3991, 0.7717, 0.6484], ["H", "2a", 0.4245, 0.9981, 0.4841], ["H", "2a", 0.4131, 0.743, 0.0838], ["H", "2a", 0.4667, 0.3961, 0.1139], ["H", "2a", 0.449, 0.047, 0.8051], ["O", "2a", 0.0889, 0.3852, 0.8682], ["O", "2a", 0.1988, 0.3997, 0.6006], ["O", "2a", 0.2681, 0.9752, 0.0127], ["O", "2a", 0.2925, 0.7637, 0.462], ["O", "2a", 0.3095, 0.1027, 0.2803], ["O", "2a", 0.3308, 0.8728, 0.6708], ["O", "2a", 0.4382, 0.1828, 0.1054], ["O", "2a", 0.4319, 0.2543, 0.7219], ["N", "2a", 0.4081, 0.5073, 0.1393]], "relaxed_in": "r²SCAN+rVV10", "starting_structure": "a measured one from the Crystallography Open Database"}, "values": {"mean_charges_e": {"C": 0.74, "H": 0.28, "O": -1.22, "N": -1.11}, "charges_of_unlike_sites_e": {"C1": 0.45, "C2": 0.64, "C3": 0.66, "C4": 0.53, "C5": 0.26, "C6": 1.54, "C7": 0.55, "C8": 0.27, "C9": 1.76, "H1": 0.02, "H2": 0.1, "H3": 0.09, "H4": 0.65, "H5": 0.05, "H6": 0.06, "H7": 0.09, "H8": 0.1, "H9": 0.66, "H10": 0.62, "H11": 0.6, "H12": 0.07, "H13": 0.13, "H14": 0.52, "H15": 0.49, "O1": -1.23, "O2": -1.14, "O3": -1.28, "O4": -1.18, "O5": -1.25, "O6": -1.16, "O7": -1.28, "O8": -1.26}, "mean_basin_volumes_Å3": {"C": 7.1, "H": 4.3, "O": 16.2, "N": 10.1}}, "ground_state": {"method": "r²SCAN+rVV10", "program": "our DFT code", "energy_above_hull_meV_per_atom": 194, "magnetic_order": "none"}, "run_times": {"this_property": ["Our DFT code, r²SCAN+rVV10 single point with Bader charges (66 atoms, 72 k-points): 34 s on 16 vCPUs (AMD EPYC)."]}}